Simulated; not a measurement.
{"formula": "Rb2LiAsS4", "space_group": "Fddd", "property": "effective masses", "method": {"name": "r²SCAN+rVV10 without spin–orbit coupling or phonons, as the bare bands' conductivity masses, averaged over each edge's carriers at 300 K", "program": "The DFT code and BoltzTraP2 26.3.1", "known_error": "In our tests against HSE06 with spin–orbit coupling, r²SCAN's mean masses were 8% off for the electrons of 12 semiconductors and 13% off for the holes of nine, which were mostly too light."}, "notes": ["A carrier's mass is the harmonic mean over directions.", "The distance to the next band is the least at one k-point, among the states within 0.1 eV of the edge.", "Coordinates of k are in the reciprocal axes of the conventional cell.", "The remaining notes are on the crystal's structure and ground state.", "The gap in r²SCAN+rVV10 is typically 20 to 30% too narrow, by our tests."], "structure": {"origin_choice": 2, "cell": {"a": 5.771, "b": 13.046, "c": 23.692}, "sites": [["Rb", "16g", 0.125, 0.125, 0.3033], ["Li", "8a", 0.125, 0.125, 0.125], ["As", "8b", 0.125, 0.125, 0.625], ["S", "32h", 0.0941, 0.2778, 0.8233]], "relaxed_in": "r²SCAN+rVV10", "starting_structure": "a calculated one from the Alexandria database"}, "values": {"electron_mass_mₑ": 3.0, "electron_masses_by_direction_mₑ": {"along c": 2.5, "along a": 2.6, "along b": 4.5}, "electron_density_of_states_mass_mₑ": 5.3, "effective_density_of_conduction_states_at_300_K_per_cm3": 3.1e+20, "conduction_bottom_at": "near k = (0.47, 0, 0)", "distance_to_the_next_conduction_band_eV": 0.03, "hole_mass_mₑ": 1.9, "hole_masses_by_direction_mₑ": {"along a": 1.3, "along b": 1.8, "along c": 3.2}, "hole_density_of_states_mass_mₑ": 3.7, "effective_density_of_valence_states_at_300_K_per_cm3": 1.8e+20, "valence_top_at": "Γ", "distance_to_the_next_valence_band_eV": 0.0}, "ground_state": {"method": "r²SCAN+rVV10", "program": "dft", "energy_above_hull_meV_per_atom": 31, "magnetic_order": "none"}, "run_times": {"this_property": ["r²SCAN+rVV10 single point with band energies, 6 runs (16 atoms, 20 k-points): from 4 s (bands at 19 k-points) to 52 s (bands at 320 k-points) on 16 vCPUs, summing to 1.9 min.", "BoltzTraP2, band interpolation and Boltzmann transport (16 atoms, 7 bands, 503 irreducible k-points): 11 s on 4 vCPUs (Intel Xeon).", "Together these used 31 vCPU-minutes."]}}